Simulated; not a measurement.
{"formula": "Sc4MgPdZn2", "space_group": "R-3m", "property": "orbital make-up of the electronic states", "method": {"name": "r²SCAN, with Löwdin's projections of the states", "program": "our DFT code", "known_error": "In our tests on 61 crystals, our DFT code and VASP agreed within 0.05 eV on a centre and 1 point on a share nine times in ten, but another choice of orbitals often changes a share by 10 to 60% of itself, and typically moves a centre by 0.1 eV, or by 0.3 for an early metal's d and 0.7 for a metal's p."}, "notes": ["Our DFT code projects the states on free atoms' orbitals, made orthogonal by Löwdin's method, and our own script averages over energy, so counts and shares are approximate.", "A shell's centre is the mean energy of the middle 80% of its filled states, over all its element's atoms, and its marks are the means around their 10% and 90% points. Its count includes its share of the bonds, so a formally empty shell has one too.", "In our tests against measurement (in arXiv:1505.05245 and arXiv:2007.11150), r²SCAN put the d states of Zn and Cd 1.6 to 3.2 eV too high.", "Energies are from the Fermi level, and states are counted down to −12 eV, or −17 for Sc 3d and Zn 3d. A shell may have gaps between its marks, so its centre is a mean and needn't be a level. Weight in a distant band can pull a mark far out, and the centre too.", "Densities of states are of both spins, and are converged to about 5%, except beside narrow peaks and in dips. Those at the Fermi level are averaged over about 0.1 eV, so beside a steep edge they take in its tail.", "The rest of the states lies in shells that aren't named, such as most elements' outer s, or in no orbital, as between the atoms. Most metals' empty p shells aren't projected on, so their neighbours' counts and shares take in part of that weight.", "The d shell of Sc is wide enough to take in part of the neighbours' states, so its weight in the filled states and at the Fermi level can be too high."], "values": {"filled_shells": {"Sc 3d": {"electrons_per_atom": 2.0, "centre_eV": -1.56, "lower_mark_eV": -4.1, "upper_mark_eV": -0.2}, "Pd 4d": {"electrons_per_atom": 9.3, "centre_eV": -3.72, "lower_mark_eV": -4.2, "upper_mark_eV": -3.0}, "Zn 3d": {"electrons_per_atom": 9.9, "centre_eV": -7.15, "lower_mark_eV": -7.2, "upper_mark_eV": -7.1}}, "states_at_the_fermi_level_per_eV_per_atom": 0.64, "mean_states_per_eV_per_atom_in_ranges_from_the_fermi_level": {"−1.5 to 0 eV": 0.67, "−0.3 to 0 eV": 0.68, "0 to 0.3 eV": 0.65, "0 to 1.5 eV": 0.96}, "shares_at_the_fermi_level_percent": {"Sc 3d": 71, "Pd 4d": 3, "Zn 3d": 1, "the rest": 25}, "states_at_the_fermi_level_per_eV_per_atom_of_its_element": {"Sc 3d": 0.92, "Pd 4d": 0.16, "Zn 3d": 0.014}}, "structure": {"cell": {"a": 4.782, "c": 23.386}, "sites": [["Sc", "6c", 0, 0, 0.1307], ["Sc", "6c", 0, 0, 0.3834], ["Mg", "3a", 0, 0, 0], ["Pd", "3b", 0, 0, 0.5], ["Zn", "6c", 0, 0, 0.2591]], "relaxed_in": "r²SCAN", "starting_structure": "a calculated one from the Alexandria database"}, "ground_state": {"method": "r²SCAN", "program": "our DFT code", "energy_above_hull_meV_per_atom": 21, "magnetic_order": "none"}, "notes_on_the_results": {"notes": ["Within 1.5 eV of the Fermi level the density of states, per eV and atom and averaged over about 0.1 eV, is highest (1.50) at +1.45 eV. Within 1.5 eV of the Fermi level it is lowest (0.34) at the lower end of that range."]}, "run_times": {"this_property": ["Our DFT code, r²SCAN single point with density of states (8 atoms, 9×9×9 k-mesh, 16×16×16 k-mesh for the density of states): 24 s on 16 vCPUs (AMD EPYC)."]}}